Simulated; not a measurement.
{"property": "adsorption energy", "adsorbate": "Cl", "adsorbate_name": "chlorine atom", "adsorbate_formula": "Cl", "surface": "bare TiC(100)", "series": ["Adsorption of single atoms on bare TiC(100), changing the element", "Adsorption of Cl on the bare (100) faces of cubic nitrides and carbides, changing the compound"], "definition": "The energy of the slab with one adsorbate, less those of the relaxed clean slab and the free adsorbate, so that a negative one means binding. It has no zero-point, thermal or spin–orbit term.", "method": "Plane-wave PAW DFT, with a dipole correction and Gaussian smearing of 0.2 eV, extrapolated to none. r²SCAN+rVV10 relaxed the slabs at a cutoff of 570 eV with a shifted 2×2 mesh, and their energies are single points with a Γ-centred 3×3 mesh. rev-vdW-DF2, vdW-DF2 and RPBE each relaxed the lowest structure and its references again, with no search of its own (so a looser form may be lower in it) and with the slab scaled to its own lattice, at 510 eV (570 for vdW-DF2). The free adsorbate is in a box, at Γ with 0.01 eV of smearing. The DFT code's cutoffs are the middle of a smooth edge, and its single points have its search for lower electronic states. The slab's runs have no spin, and that with the adsorbate was tested for a magnetic state.", "slab": "The slab was cut from the bulk crystal, with 4 atomic layers. The lowest 2 are held at the bulk's places. Its cell has 52 Ti and 52 C, and one adsorbate on one side, which is 0.82 per nm².", "search": "The learned potential PET-MAD with D3 and another learned potential proposed poses from 128 starts and 8 further moves. DFT took a few steps in 7 trials, and went on to relax 2. The search didn't look for reactions with the surface or for sites beneath it, which may lie lower. Starts were put in contact, so a barrier may lie between the gas and a structure here.", "known_errors": "Against 5 measured energies of small molecules on RuO₂, IrO₂ and TiN, r²SCAN+rVV10 failed our check. It missed them by 0.47 eV on average (41% of their mean), mostly binding too strongly. The other methods' errors in the energies were 31% in rev-vdW-DF2, 17% in vdW-DF2 and 36% in RPBE. None of those adsorbates had Cl. Against the RPA on its own structures, on Cu, Ru, Mo and TiN, r²SCAN+rVV10 bound molecules more strongly by 0.42 eV on average (44%, in 38 cases), and atoms and radicals by 0.45 eV (12%, in 17). rev-vdW-DF2 did so by 21% and 13%. In 70 random cases, two searches that were at least as thorough as this one differed by over 0.05 eV in five (by up to 1.2 eV, or about 50%), and in a sixth only one of them found a minimum with the molecule whole. So a lower structure is missed in a few per cent or more. In 25 cases, 1.3 to 2 times the area moved the energy by 0.02 eV on average (1%), and 0.19 at most. On ten metallic faces two more held layers moved CO's and O's energies by 0.06 eV on average (2%), and by 0.13 at most.", "adsorption_energy_eV": {"r²SCAN+rVV10": -2.73, "rev-vdW-DF2": -2.7, "vdW-DF2": -2.64, "RPBE": -2.31}, "the_same_from_half_of_Cl2_eV": {"r²SCAN+rVV10": -1.42, "rev-vdW-DF2": -1.28, "vdW-DF2": -1.5, "RPBE": -1.02}, "in_r²SCAN+rVV10": {"geometry": {"about": "A bond here is a distance within 0.4 Å of the sum of two covalent radii, or 0.3 Å with H.", "binding": "It is bonded to 1 Ti of the surface.", "bonds_to_the_surface": {"adsorbate Cl to surface Ti (which had 5 C among its neighbours)": {"ang": [2.32], "bond_index_ICOBI": [0.74]}}, "height_of_its_lowest_Cl_over_the_outermost_C_and_Ti_ang": 2.52, "largest_move_in_the_slab_but_for_H_ang": {"Ti": 0.25}, "shortest_distance_to_its_periodic_images_ang": 11.02}, "parts_of_the_energy_eV": {"straining_the_slab": 0.49, "joining_the_two_in_those_shapes": -3.22}, "rVV10's_term_within_the_whole_eV": -0.12, "bader_charges_e": {"net_on_the_adsorbate's_atoms": -0.65, "at_its_closest_bonds_before_and_after": {"surface Ti (which had 5 C among its neighbours)": [1.78, 1.87]}}, "work_function_clean_and_covered_eV": [4.51, 5.28], "d_band_centre_of_the_clean_site_from_the_fermi_level_eV": {"Ti": 1.78}, "moments_muB": {"free_adsorbate": 1.0, "clean_slab": 0.0, "slab_with_the_adsorbate": 0.0, "of_which_on_the_adsorbate_by_hirshfeld": 0.0}, "vibrations": {"about": "Harmonic and unscaled. The slab is fixed but for atoms bonded to the adsorbate (unless 6.5 or more times as heavy as their partner), so some modes are partly the slab's. The zero-point change is with all of it fixed. The adsorbed list has only modes with over 12% of their kinetic energy on the adsorbate. Modes against the surface are rough, and those under 100 cm⁻¹ aren't listed.", "adsorbed_per_cm": [343], "change_of_zero_point_energy_on_adsorption_eV": 0.03}, "other_relaxed_structures": [{"binding": "It is bonded to 2 Ti of the surface.", "closest_bonds": ["adsorbate Cl to surface Ti (which had 5 C among its neighbours), 2.63 Å", "adsorbate Cl to surface Ti (which had 5 C among its neighbours), 2.64 Å"], "energy_from_the_same_zero_eV": -2.5}], "structure": {"about": "In Å, from the slab's nearest atom, with z along the outward normal.", "cell_ang": [[11.016, 0.0, 0.0], [0.0, 11.016, 0.0], [0.0, 0.0, 24.0]], "adsorbate": ["Cl 0.00 0.00 2.32"], "nearest_atoms_of_the_slab": ["Ti 0.00 0.00 0.00", "C -2.15 -0.43 -0.17", "C -0.43 2.15 -0.17", "C 0.43 -2.15 -0.17", "C 2.15 0.43 -0.17", "Ti -2.55 1.70 -0.25", "Ti -1.70 -2.55 -0.25", "Ti 1.70 2.55 -0.25", "Ti 2.55 -1.70 -0.25", "C 0.00 0.00 -2.35"]}}, "as_the_other_functionals_relaxed_it": {"rev-vdW-DF2": {"lattice_longer_by_percent": 0.0, "bond_from_its_Cl_to_Ti_ang": 2.33}, "vdW-DF2": {"lattice_longer_by_percent": 2.0, "bond_from_its_Cl_to_Ti_ang": 2.36}, "RPBE": {"lattice_longer_by_percent": 0.9, "bond_from_its_Cl_to_Ti_ang": 2.36}}, "orbital_levels_from_the_vacuum_eV": {"about": "An empty level within 1.2 eV of the vacuum is left out.", "r²SCAN+rVV10": {"free_adsorbate": {"highest_filled": -8.41, "lowest_empty": -7.13}}}, "runs_below": "They are those on the slab with its adsorbate, and any that ran out of memory. The references' had like inputs, and are left out with their warnings. The first steps were stopped after six on purpose, which the DFT code can call a failure.", "run_times": ["relaxations with a learned potential, and not DFT (105 atoms): 4 s on one shared H100.", "search for poses with the learned potential PET-MAD-S 1.6.0 and D3 (105 atoms): 386 s on 16 vCPUs (AMD EPYC).", "r²SCAN+rVV10 first steps from several poses in the DFT code, 2 runs (105 atoms): 588 to 603 s each on 8 vCPUs (AMD EPYC, Intel Xeon).", "r²SCAN+rVV10 forces at displaced structures, for vibrations, in the DFT code (105 atoms): 931 s on 8 vCPUs (AMD EPYC).", "r²SCAN+rVV10 single point (105 atoms): 1,026 s on 16 vCPUs (AMD EPYC).", "r²SCAN+rVV10 single point (105 atoms): 399 s on 8 vCPUs (AMD EPYC).", "rev-vdW-DF2 relaxation (105 atoms): 124 s on 8 vCPUs (AMD EPYC).", "rev-vdW-DF2 single point (105 atoms): 95 s on 8 vCPUs (AMD EPYC).", "vdW-DF2 relaxation (105 atoms): 122 s on 8 vCPUs (AMD EPYC).", "vdW-DF2 single point (105 atoms): 364 s on 8 vCPUs (Intel Xeon).", "RPBE relaxation (105 atoms): 115 s on 8 vCPUs (AMD EPYC).", "RPBE single point (105 atoms): 99 s on 8 vCPUs (AMD EPYC).", "run in the DFT code that needed more memory: 390 s on 8 vCPUs (AMD EPYC)."]}